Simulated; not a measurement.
{"formula": "YRu2IrC", "space_group": "P4/mmm", "property": "Mössbauer parameters", "of": {"nucleus": "99Ru"}, "method": {"name": "r²SCAN", "program": "dft", "known_error": "In our tests its isomer shifts missed 11 measured ones by 0.06 mm/s on average, of a range of 1.9."}, "notes": ["The parameters are for atoms at rest. Velocities are for the γ ray of 89.4 keV. The coupling is eQVzz, for the excited level's tabulated quadrupole moment Q of +231 mb (Stone, IAEA, INDC(NDS)-0833, 2021).", "The isomer shift is against Ru metal, from the density at the nucleus by a straight line that is fitted to the measured shifts of 11 sites. Four of those are complex ions, which we calculated in salts of our own choice. We haven't compared this nucleus's calculated couplings with measured ones.", "Spin–orbit coupling is left out, which can move the gradients at and beside Ir. In our tests it moved some heavy elements' by next to nothing, and Bi's in Bi₂Se₃ by over half."], "structure": {"cell": {"a": 4.171, "c": 4.097}, "sites": [["Y", "1a", 0, 0, 0], ["Ru", "2e", 0, 0.5, 0.5], ["Ir", "1c", 0.5, 0.5, 0], ["C", "1d", 0.5, 0.5, 0.5]], "relaxed_in": "r²SCAN", "starting_structure": "a calculated one from the Alexandria database"}, "values": {"sites": {"Ru": {"isomer_shift_mm_per_s": -0.42, "quadrupole_coupling_mm_per_s": 0.21, "Vzz_1e21_V_per_m2": 2.7, "asymmetry": 0.44, "Vzz_axis": "along c"}}}, "ground_state": {"method": "r²SCAN", "program": "dft", "energy_above_hull_meV_per_atom": 92, "magnetic_order": "none"}, "notes_on_the_results": {"notes": ["By Löwdin's projections, Ru's d orbitals hold 7.30 electrons, and dxy + dx²−y² − (dxz + dyz)/2 − dz² is −0.23, with z along the axis of Vzz. These counts move charge from anions to cations, so they compare only between sites with like neighbours, and to about 0.03 electron. A positive imbalance makes Vzz more positive, but uneven p orbitals, which aren't counted, often outweigh it."]}, "run_times": {"this_property": ["r²SCAN single point with electric field gradients, 2 runs (5 atoms): 10 s (2,592 k-points) and 16 s (5,488 k-points) on 4 vCPUs (AMD EPYC).", "r²SCAN single point (5 atoms, 1,152 k-points): 7 s on 4 vCPUs (AMD EPYC).", "Together these used 2.2 vCPU-minutes."]}}